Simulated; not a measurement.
{"formula": "GdMoC2", "space_group": "Pnma", "property": "magnetic ground state among collinear orders", "method": {"name": "r²SCAN", "program": "dft", "known_error": "On compounds whose moments are Gd's in our tests, it told rightly whether a magnet has a net moment or is an antiferromagnet in 74 of 88, and gave a net moment to 14 of the 68 antiferromagnets. Its competing phases and elements may have used one too. Put on one zero, their energies agreed within 0.13 meV per atom in nine of ten, but about one magnetic run in fifty ended in another state."}, "notes": ["The moments are spins alone, and a site's is that within a sphere whose radius is about 0.4 of its atom's shortest bond.", "A label such as C2 counts that element's sites, in the structure's order.", "r²SCAN can choose the wrong magnetic order in a metal."], "caution": "Some of these results are doubtful; see the notes after them.", "values": {"magnetic_order": "antiferromagnetic", "kind_of_order_is_decided_in_this_method": false, "net_moment_μB_per_formula_unit": 0.0, "site_moments_μB": {"Gd": [6.91, -6.91], "C2": [0.05, -0.05]}, "list_of_orders": [{"order": "the ground state's order (spins opposed in none of the Gd–Gd pairs at 3.44 Å, none at 3.58 Å and all at 3.74 Å)", "energy_meV_per_magnetic_atom": -4.7}, {"order": "spins opposed in none of the Gd–Gd pairs at 3.44 Å, all at 3.58 Å and all at 3.74 Å", "energy_meV_per_magnetic_atom": -4.2}, {"order": "spins opposed in none of the Gd–Gd pairs at 3.44 Å, half at 3.58 Å and half at 3.74 Å", "energy_meV_per_magnetic_atom": -2.3}, {"order": "spins opposed in none of the Gd–Gd pairs at 3.44 Å, all at 3.58 Å and none at 3.74 Å", "energy_meV_per_magnetic_atom": -0.3}, {"order": "parallel spins", "energy_meV_per_magnetic_atom": 0}, {"order": "spins opposed in all of the Gd–Gd pairs at 3.44 Å, half at 3.58 Å and none at 3.74 Å", "energy_meV_per_magnetic_atom": 5.4}]}, "structure": {"cell": {"a": 5.732, "b": 3.438, "c": 10.771}, "sites": [["Gd", "4c", 0.0861, 0.25, 0.1383], ["Mo", "4c", 0.4052, 0.25, 0.8904], ["C", "4c", 0.157, 0.25, 0.7519], ["C", "4c", 0.2161, 0.25, 0.4795]], "relaxed_in": "r²SCAN", "starting_structure": "a calculated one from the Materials Project"}, "ground_state": {"method": "r²SCAN", "program": "dft", "energy_above_hull_meV_per_atom": 31}, "notes_on_the_results": {"notes": ["By their coarse meshes of k-points, the list's energies can be several meV off.", "The magnetic order is undecided, since the lowest states are too close to rank with confidence. One of them has a net moment of 3.5 μB per formula unit, and the values are for another. Spins are parallel out to 3.58 Å, and opposed in all of the Gd–Gd pairs at 3.74 Å and in all at 5.08 Å. The spins form (001) layers 2.4 to 3.0 Å apart, two up and two down.", "This is the lowest state found from ten collinear starts. The list's distances and energies, per Gd, are from rougher runs with fewer k-points, on the structure relaxed from parallel spins. With the two compared states relaxed and with the full k-points, this state lies 4.3 meV per Gd below parallel spins. The list leaves out further states, from +0.4 up."]}}